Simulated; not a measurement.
{"property": "hyperfine couplings of a paramagnetic defect, as ESR and ENDOR would see them", "host": "α-Al₂O₃", "formula": "Al2O3", "defect": "In on a site of Al", "symbol": "In_Al", "charge": -1, "spin_S": "1/2", "method": "Every coupling is calculated by DFT, and not measured, in the plane-wave PAW program VASP 6.6.1 (a patched build), with the tensors as in Szász, Hornos, Marsman and Gali (Phys. Rev. B 88, 075202). Each is under its method's name: the screened hybrid HSE06; DD-PBE0, an unscreened hybrid with a share of 1/ε∞ = 0.322 of exact exchange (with ε∞ from r²SCAN in our DFT code); the meta-GGA r²SCAN; or the GGA PBEsol. With less exact exchange a trapped carrier tends to spread further. The cell has 190 sites, on r²SCAN's lattice from our DFT code, with the Γ point alone, a cutoff of 400 eV and the PAW files Al_GW, In_d and O. The starting structure and the spin came from an earlier search over sites, shapes and spins, in r²SCAN and HSE06 in our DFT code. HSE06 relaxed it at that spin, aiming at forces under 0.05 eV/Å. Each method was then made self-consistent at that one structure and spin, from HSE06's orbitals. The contact term includes VASP's perturbative term for the core's polarisation at O, which VASP finds with a GGA's potential in every method. It leaves out the frozen core's polarisation at Al and In. The calculation is scalar-relativistic, with no spin–orbit coupling, and so has no g shift and no orbital term. It has no vibrations either. Nuclear spins, moments and abundances are from EasySpin's table, after Stone (IAEA INDC(NDS)-0658 and 0650).", "lab_check": "For nuclei other than transition-metal guests' own, the method passed its check against 73 measured couplings of 45 centres: HSE06's median error in a coupling's size was 7%, with 65 within 30%. DD-PBE0's was 7%, r²SCAN's 10% and PBEsol's 19%. HSE06's median error in 16 measured quadrupole couplings' sizes was 8%, and 58 of 71 centres had the point group of their source's model. Signs weren't checked, and many of the measured values were read from abstracts or from others' tables. Another 8 measured centres have no finished calculation.", "known_error": "In tests in HSE06 on a few centres, the largest coupling of the atom with the most spin changed by up to 7% in a cell twice as large (5 centres, in SiC, AlN, Si₃N₄ and HfO₂), by up to 3% with a higher cutoff and finer grids (9 centres), and by under 1% when relaxed further (10). In the first two of those tests, weaker couplings changed by up to 11% and 6%. All of those were at the Γ point. For five more centres in smaller cells of InGaZnO₄, In₂O₃ and ZnO, three of them at a mean-value point, the higher cutoff and finer grids changed none by over 4%. In narrower gaps the spin reaches further, and the errors are larger: for Se⁺ in Si, in PBEsol, 512 sites on a mesh changed the nearest Si's coupling by about 20%, and a weaker one by over a factor of two. Each PAW file was tested on a few small radicals or free ions, against all-electron X2C in PySCF in the same functional, with the coupling's operator by our own code. Each isotope below has VASP's error in a for the worst test with s-like spin, and for the worst with pure p or d spin, whose a comes from polarisation alone, where there was such a test. Those errors are percentages of the all-electron HSE06 value, and a positive one lies on the side away from zero. With p or d spin, much of r²SCAN's and PBEsol's difference from HSE06 in a is this error in the core's treatment, so b and the atoms' spins compare the functionals more fairly. The field gradients weren't tested in that way. Quadrupole couplings of B, Zn, Ga, Ge and In may be somewhat off. Searching 47 defects again, with three times the random moves, found a state that was over 0.1 eV lower at 5 of their 154 stable charges (3%), all in oxides.", "definitions": "Couplings are for H = S·A·I, with the state's whole spin S, and include the sign of the isotope's magnetic moment. The isotropic part a is the contact term. The axial part b is half of the dipolar principal value of largest size, so an axial tensor has a + 2b along its axis and a − b across it. At g = 2, 28.0 MHz splits a line by 1 mT. Vzz is the electric field gradient's principal value of largest size, and η is |Vxx − Vyy|/|Vzz|. In the methods other than HSE06, b and Vzz are from the principal values whose axes lie nearest to HSE06's. An atom's spin is the net spin, in electrons, of all the space that is nearer to it than to any other atom, so a vacancy's is shared among its neighbours. The parts by angular momentum are those within its PAW sphere, which misses much of a diffuse orbital and can take in some of a neighbour's. Places are in Å from the defect's middle. They and the axes are in the Cartesian frame of the primitive cell below. A small v is a vacancy.", "notes": ["In the search this charge was never the lowest, at any Fermi level in the gap, so it would be seen only out of equilibrium, as after light or irradiation.", "The quadrupole coupling of Al may be somewhat too small, through its PAW file."], "structure_in_HSE06": {"in_words": "One In lies 0.35 Å from a 6-fold site of Al, with 6 O at 2.10 to 2.34 Å.", "atoms_as_element_x_y_z_spin": ["In 0.00 0.00 0.00 0.40", "O -1.12 -1.70 0.50 0.11", "O 2.03 -0.12 0.50 0.11", "O -0.91 1.82 0.50 0.11", "O 0.80 -1.31 -1.77 0.02", "O -1.53 -0.04 -1.77 0.02", "O 0.73 1.35 -1.77 0.02"]}, "spin_on_all_atoms_by_element": {"HSE06": {"Al": 0.04, "In": 0.4, "O": 0.55}, "DD-PBE0": {"Al": 0.04, "In": 0.41, "O": 0.55}, "r²SCAN": {"Al": 0.04, "In": 0.4, "O": 0.56}, "PBEsol": {"Al": 0.08, "In": 0.34, "O": 0.58}}, "isotopes": {"¹¹⁵In": {"I": "9/2", "γ/2π_MHz/T": 9.386, "Q_barn": 0.77, "natural_abundance_percent": 95.71, "tests_on_radicals": {"with s-like spin": {"all_electron_a_in_HSE06_MHz": 3007, "VASP's_error_percent": {"HSE06": -3, "r²SCAN": 0, "PBEsol": 1}}, "with pure p spin": {"all_electron_a_in_HSE06_MHz": -489, "VASP's_error_percent": {"HSE06": -3, "r²SCAN": 2, "PBEsol": -2}}, "VASP's_error_in_b_in_HSE06_percent": 0}}, "¹⁷O": {"I": "5/2", "γ/2π_MHz/T": -5.774, "Q_barn": -0.0256, "natural_abundance_percent": 0.038, "tests_on_radicals": {"with s-like spin": {"all_electron_a_in_HSE06_MHz": -275, "VASP's_error_percent": {"HSE06": 3, "r²SCAN": 15, "PBEsol": 6}}, "with pure p spin": {"all_electron_a_in_HSE06_MHz": -58.8, "VASP's_error_percent": {"HSE06": 5, "r²SCAN": 69, "PBEsol": 19}}, "VASP's_error_in_b_in_HSE06_percent": 2}}, "²⁷Al": {"I": "5/2", "γ/2π_MHz/T": 11.103, "Q_barn": 0.1466, "natural_abundance_percent": 100.0, "tests_on_radicals": {"with s-like spin": {"all_electron_a_in_HSE06_MHz": 640, "VASP's_error_percent": {"HSE06": -1, "r²SCAN": -5, "PBEsol": 0}}, "with pure p spin": {"all_electron_a_in_HSE06_MHz": -118, "VASP's_error_percent": {"HSE06": 4, "r²SCAN": 11, "PBEsol": -4}}, "VASP's_error_in_b_in_HSE06_percent": 0}}}, "about_the_shells": "No symmetry was imposed on the runs. The approximate point group has those of the crystal's operations that keep the nearby atoms within 0.07 Å (0.2 Å in a flexible network, if its bonds match), and the main spins and their couplings within 15%, in HSE06 or on a mesh if one was run. Spins and tensors are averaged over it, since the supercell and its k-point often have less symmetry than the defect. Where they split like nuclei by more than that, the group found is too low. A shell is the nuclei of one element that lie about as far from the defect's middle and whose principal values match within about 5% of the largest, by symmetry or by chance. Its values are their mean, and its place, neighbours and axis are those of one of them. Only the defect's own atoms, those with the most spin and the most strongly coupled are given, and none that lies nearly as close to the defect's image in the next cell. The values are for one frozen structure, whose spin can be gathered on fewer atoms than ESR finds. A real centre that hops or tunnels between like distortions shows their average, and one on another of the host's sites may differ.", "approximate_point_group": "C3", "shells": [{"nucleus": "¹¹⁵In", "count": 1, "role": "the defect's own and the one with the most spin in HSE06", "place_Å": "0.00 0.00 0.00", "neighbours": "6 O at 2.10 to 2.34 Å", "spin_on_each_atom": {"HSE06": 0.403, "DD-PBE0": 0.413, "r²SCAN": 0.395, "PBEsol": 0.34}, "spin_in_its_sphere_in_HSE06": {"s": 0.355, "p": 0.021, "d": 0.005}, "isotropic_a_MHz": {"HSE06": 11089, "DD-PBE0": 11178, "r²SCAN": 11307, "PBEsol": 9793}, "axial_b_MHz": {"HSE06": 30.9, "DD-PBE0": 34.1, "r²SCAN": 30.8, "PBEsol": 19.3}, "principal_values_in_HSE06_MHz": [11150, 11058, 11058], "quadrupole_coupling_eQVzz/h_MHz": {"HSE06": 154, "DD-PBE0": 147, "r²SCAN": 148, "PBEsol": 177}, "η_in_HSE06": 0.0}, {"nucleus": "¹⁷O", "count": 3, "place_Å": "-0.91 1.82 0.50", "from_the_nearest_atom_with_the_most_spin_Å": 2.1, "neighbours": "3 Al at 1.80 to 1.90 Å and 1 In at 2.10 Å", "spin_on_each_atom": {"HSE06": 0.109, "DD-PBE0": 0.11, "r²SCAN": 0.107, "PBEsol": 0.102}, "spin_in_its_sphere_in_HSE06": {"s": 0.016, "p": 0.073}, "isotropic_a_MHz": {"HSE06": -149, "DD-PBE0": -152, "r²SCAN": -147, "PBEsol": -133}, "core's_part_of_a_in_HSE06_MHz": 10.9, "axial_b_MHz": {"HSE06": -16.0, "DD-PBE0": -16.4, "r²SCAN": -15.8, "PBEsol": -14.4}, "principal_values_in_HSE06_MHz": [-181, -133, -133], "axis_of_b_in_HSE06": "-0.42 0.91 0.05", "quadrupole_coupling_eQVzz/h_MHz": {"HSE06": 2.11, "DD-PBE0": 2.2, "r²SCAN": 2.0, "PBEsol": 1.69}, "η_in_HSE06": 0.94}, {"nucleus": "¹⁷O", "count": 3, "place_Å": "0.73 1.35 -1.77", "from_the_nearest_atom_with_the_most_spin_Å": 2.34, "neighbours": "3 Al at 1.82 to 1.93 Å and 1 In at 2.34 Å", "spin_on_each_atom": {"HSE06": 0.024, "DD-PBE0": 0.023, "r²SCAN": 0.023, "PBEsol": 0.026}, "spin_in_its_sphere_in_HSE06": {"s": 0.003, "p": 0.014}, "isotropic_a_MHz": {"HSE06": -32.1, "DD-PBE0": -30.9, "r²SCAN": -33.2, "PBEsol": -36.1}, "core's_part_of_a_in_HSE06_MHz": 1.91, "axial_b_MHz": {"HSE06": -3.19, "DD-PBE0": -3.18, "r²SCAN": -3.13, "PBEsol": -3.19}, "principal_values_in_HSE06_MHz": [-38.4, -28.9, -28.9], "axis_of_b_in_HSE06": "-0.14 -0.48 0.87", "quadrupole_coupling_eQVzz/h_MHz": {"HSE06": 2.47, "DD-PBE0": 2.48, "r²SCAN": 2.32, "PBEsol": 2.21}, "η_in_HSE06": 0.81}, {"nucleus": "¹⁷O", "count": 3, "place_Å": "0.93 1.39 2.63", "from_the_nearest_atom_with_the_most_spin_Å": 3.12, "neighbours": "4 Al at 1.86 to 1.99 Å", "spin_on_each_atom": {"HSE06": 0.028, "DD-PBE0": 0.029, "r²SCAN": 0.027, "PBEsol": 0.024}, "spin_in_its_sphere_in_HSE06": {"s": 0.003, "p": 0.007}, "isotropic_a_MHz": {"HSE06": -28.5, "DD-PBE0": -28.2, "r²SCAN": -30.1, "PBEsol": -30.2}, "core's_part_of_a_in_HSE06_MHz": 0.8, "axial_b_MHz": {"HSE06": -1.9, "DD-PBE0": -2.02, "r²SCAN": -2.09, "PBEsol": -1.51}, "principal_values_in_HSE06_MHz": [-32.2, -26.6, -26.5], "axis_of_b_in_HSE06": "0.34 0.59 0.73", "quadrupole_coupling_eQVzz/h_MHz": {"HSE06": 2.25, "DD-PBE0": 2.27, "r²SCAN": 2.15, "PBEsol": 2.04}, "η_in_HSE06": 0.39}, {"nucleus": "²⁷Al", "count": 3, "place_Å": "-2.38 1.39 3.98", "from_the_nearest_atom_with_the_most_spin_Å": 4.84, "neighbours": "6 O at 1.85 to 1.99 Å", "spin_on_each_atom": {"HSE06": 0.002, "DD-PBE0": 0.002, "r²SCAN": 0.002, "PBEsol": 0.003}, "spin_in_its_sphere_in_HSE06": {"s": 0.001}, "isotropic_a_MHz": {"HSE06": 11.6, "DD-PBE0": 10.3, "r²SCAN": 13.2, "PBEsol": 18.1}, "axial_b_MHz": {"HSE06": 0.34, "DD-PBE0": 0.35, "r²SCAN": 0.34, "PBEsol": 0.29}, "principal_values_in_HSE06_MHz": [12.3, 11.3, 11.2], "axis_of_b_in_HSE06": "-0.43 0.52 0.74", "quadrupole_coupling_eQVzz/h_MHz": {"HSE06": 2.4, "DD-PBE0": 2.43, "r²SCAN": 2.27, "PBEsol": 2.3}, "η_in_HSE06": 0.46}, {"nucleus": "¹⁷O", "count": 3, "place_Å": "3.94 -1.45 0.47", "from_the_nearest_atom_with_the_most_spin_Å": 4.23, "neighbours": "4 Al at 1.80 to 2.03 Å", "spin_on_each_atom": {"HSE06": 0.005, "DD-PBE0": 0.005, "r²SCAN": 0.005, "PBEsol": 0.006}, "spin_in_its_sphere_in_HSE06": {"s": 0.001, "p": 0.002}, "isotropic_a_MHz": {"HSE06": -10.3, "DD-PBE0": -9.39, "r²SCAN": -11.8, "PBEsol": -15.0}, "core's_part_of_a_in_HSE06_MHz": 0.25, "axial_b_MHz": {"HSE06": -0.66, "DD-PBE0": -0.65, "r²SCAN": -0.68, "PBEsol": -0.69}, "principal_values_in_HSE06_MHz": [-11.6, -9.69, -9.64], "axis_of_b_in_HSE06": "0.77 -0.62 -0.12", "quadrupole_coupling_eQVzz/h_MHz": {"HSE06": -2.27, "DD-PBE0": -2.28, "r²SCAN": -2.18, "PBEsol": -2.11}, "η_in_HSE06": 0.9}, {"nucleus": "¹⁷O", "count": 3, "place_Å": "-3.11 -0.12 0.48", "from_the_nearest_atom_with_the_most_spin_Å": 3.15, "neighbours": "4 Al at 1.85 to 1.99 Å", "spin_on_each_atom": {"HSE06": 0.006, "DD-PBE0": 0.006, "r²SCAN": 0.006, "PBEsol": 0.006}, "spin_in_its_sphere_in_HSE06": {"s": 0.001, "p": 0.001}, "isotropic_a_MHz": {"HSE06": -8.34, "DD-PBE0": -7.63, "r²SCAN": -8.78, "PBEsol": -11.7}, "core's_part_of_a_in_HSE06_MHz": 0.02, "axial_b_MHz": {"HSE06": -0.52, "DD-PBE0": -0.54, "r²SCAN": -0.55, "PBEsol": -0.43}, "principal_values_in_HSE06_MHz": [-9.39, -7.83, -7.82], "axis_of_b_in_HSE06": "1.00 0.08 -0.01", "quadrupole_coupling_eQVzz/h_MHz": {"HSE06": 2.33, "DD-PBE0": 2.33, "r²SCAN": 2.22, "PBEsol": 2.19}, "η_in_HSE06": 0.39}, {"nucleus": "²⁷Al", "count": 3, "place_Å": "-2.38 1.37 -2.53", "from_the_nearest_atom_with_the_most_spin_Å": 3.74, "neighbours": "6 O at 1.82 to 1.99 Å", "spin_on_each_atom": {"HSE06": 0.001, "DD-PBE0": 0.001, "r²SCAN": 0.001, "PBEsol": 0.002}, "spin_in_its_sphere_in_HSE06": {"s": 0.001}, "isotropic_a_MHz": {"HSE06": 5.76, "DD-PBE0": 4.73, "r²SCAN": 6.7, "PBEsol": 10.7}, "axial_b_MHz": {"HSE06": 0.22, "DD-PBE0": 0.22, "r²SCAN": 0.21, "PBEsol": 0.21}, "principal_values_in_HSE06_MHz": [6.21, 5.69, 5.39], "axis_of_b_in_HSE06": "-0.53 0.66 -0.53", "quadrupole_coupling_eQVzz/h_MHz": {"HSE06": -3.61, "DD-PBE0": -3.65, "r²SCAN": -3.44, "PBEsol": -3.43}, "η_in_HSE06": 0.81}], "agreement_between_methods": {"about": "Each is against HSE06. The overlap is 1 − Σ|s − s′|/Σ(|s| + |s′|) over all atoms, and is 1 where their spins are the same. The counts and the mean are over the shells above that have a principal value of 5 MHz or more in HSE06, and the mean is of the changes' sizes, in the principal value whose axis lies nearest to that of HSE06's largest.", "DD-PBE0": {"overlap_of_the_atoms'_spins": 0.98, "shells_with_the_same_sign_of_a": "8 of 8", "same_strongest_shell": true, "mean_change_in_the_largest_principal_value_percent": 6}, "r²SCAN": {"overlap_of_the_atoms'_spins": 0.98, "shells_with_the_same_sign_of_a": "8 of 8", "same_strongest_shell": true, "mean_change_in_the_largest_principal_value_percent": 7}, "PBEsol": {"overlap_of_the_atoms'_spins": 0.9, "shells_with_the_same_sign_of_a": "8 of 8", "same_strongest_shell": true, "mean_change_in_the_largest_principal_value_percent": 30}}, "host_crystal": {"space_group": "R-3c", "primitive_cell_Å": ["-4.7596 0.0000 0.0000", "2.3798 -4.1219 0.0000", "-2.3798 1.3740 4.3321"], "supercell_matrix": [[-2, -3, -1], [0, 2, -1], [3, 0, -1]], "nearest_image_Å": 12.7}, "run_times": ["a rough start in PBEsol or PBEsol+U, an HSE06 relaxation, and the couplings in HSE06 and then in the three other methods, in VASP (190 atoms): 2,919 s on 16 vCPUs (AMD EPYC)."]}